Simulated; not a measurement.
{"formula": "Ba5CaMg3", "space_group": "P6_3/mcm", "property": "magnetic ground state among collinear orders", "method": {"name": "r²SCAN", "program": "dft", "known_error": "On metals with no moment on V to Ni or in an f shell in our tests, it told rightly whether a magnet has a net moment or is an antiferromagnet in 4 of 7, gave moments to 7 of 18 that have no magnetic order, and made weak magnets' moments several times too large. Its competing phases and elements may have used any of our builds. Put on one zero, their energies agreed within 0.13 meV per atom in nine of ten, but about one magnetic run in fifty ended in another state."}, "notes": ["The moments are spins alone, and a site's is that within a sphere whose radius is about 0.4 of its atom's shortest bond.", "A label such as Ba1 counts that element's sites, in the structure's order."], "caution": "Some of these results are doubtful; see the notes after them.", "structure": {"cell": {"a": 10.991, "c": 8.021}, "sites": [["Ba", "4d", "1/3", "2/3", 0], ["Ba", "6g", 0.3245, 0, 0.25], ["Ca", "2b", 0, 0, 0], ["Mg", "6g", 0.6664, 0, 0.25]], "relaxed_in": "r²SCAN", "starting_structure": "a calculated one from the Alexandria database"}, "values": {"magnetic_order": "ferromagnetic", "kind_of_order_is_decided_in_this_method": true, "net_moment_μB_per_formula_unit": 0.91, "magnetisation_T": 0.025, "site_moments_μB": {"Ba1": 0.06, "Ba2": [0.24, -0.07], "Ca": 0.05, "Mg": [0.06, -0.04]}, "spin_polarisation_at_fermi_level_percent": -12, "list_of_orders_from_another_structure_or_filling": [{"order": "weak moments", "energy_meV_per_magnetic_atom": -28}, {"order": "parallel spins (no moment on Ba)", "energy_meV_per_magnetic_atom": 0}, {"order": "no moments", "energy_meV_per_magnetic_atom": 25}]}, "ground_state": {"method": "r²SCAN", "program": "dft", "energy_above_hull_meV_per_atom": 59}, "notes_on_the_results": {"notes": ["By their coarse meshes of k-points, the list's energies can be several meV off.", "The polarisation is averaged over about 0.1 eV, and is negative since it favours the minority spin.", "DFT often gives a metal weak moments that the real one lacks, so this one's may not be real.", "This is the lowest state found from four collinear starts. The list's distances and energies, per magnetic atom, are from rougher runs with fewer k-points, on the structure to which parallel spins first relaxed. With the two compared states relaxed and with the full k-points, the best other state lies 150 meV per magnetic atom higher. Most of the moment lies outside the spheres of the atoms that count as magnetic, so these energies aren't couplings between those atoms' spins. The atoms that count as magnetic here are 1/5 of the Ba.", "Parallel spins gain 186 meV per magnetic atom by a distortion that changes the crystal's symmetry, to which an opposed order led, and the comparison allows for that.", "A distortion to a lower symmetry strains the crystal by up to 1.3% and shifts atoms by up to 0.10 Å, which is averaged out in the structure that is given.", "The list is from before parallel spins gained 186 meV per magnetic atom, so its differences hold much of that gain, and aren't couplings of the spins."]}}